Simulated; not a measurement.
{"formula": "Ba2Fe2OS2F2", "space_group": "I4/mmm", "property": "magnetic ordering temperature, exchange couplings and magnons", "method": {"name": "r²SCAN fit to collinear orders' energies, with a classical Monte Carlo", "program": "The DFT code and UppASD 6.0.2", "known_error": "On insulators in our tests, it came within a quarter of the measured ordering temperature for 8 of 17, and was mostly too high."}, "notes": ["The couplings are from the energies of collinear orders, with the relaxed crystal held. 13 runs were made, in cells of up to 36 atoms. The k-meshes have 32 to 100 points.", "The Curie–Weiss temperature is much rougher than an ordering temperature, and can have the wrong sign where couplings compete.", "A coupling's neighbours are the number of such pairs that an atom of its first site has, on average.", "With the same couplings, quantum spins S would have mean-field and Curie–Weiss temperatures (S + 1)/S times as large as these classical ones.", "For Cr, Mn, Fe and Ni, r²SCAN's couplings are about 1.2 to 2.2 times too strong (judging by Alaei et al., arXiv:2504.15764). Classical spins order too low, which partly hides that in the temperature.", "The remaining notes are on the crystal's structure and ground state.", "r²SCAN can choose the wrong magnetic order, or give one to a crystal that really has none.", "r²SCAN puts the magnetic metals Cr, Fe and Co too low in energy beside many of their compounds, so this crystal's energy above the hull may be too high."], "caution": "Some of these results are doubtful; see the notes after them.", "structure": {"cell": {"a": 4.106, "c": 19.222}, "sites": [["Ba", "4e", 0, 0, 0.1659], ["Fe", "4c", 0, 0.5, 0], ["O", "2a", 0, 0, 0], ["S", "4e", 0, 0, 0.4147], ["F", "4d", 0, 0.5, 0.25]], "relaxed_in": "r²SCAN", "starting_structure": "a measured one from the Crystallography Open Database"}, "values": {"neel_temperature_K": 105, "mean_field_temperature_K": 298, "curie_weiss_temperature_K": -132, "model_keeps_the_order": true, "magnon_bandwidth_meV": 51, "fastest_magnon_speed_km_per_s": 16, "mean_spins_with_what_they_induce_μB": {"Fe": 4.0}, "chief_couplings": [{"pair": "Fe–Fe", "distance_Å": 2.9, "neighbours": 4, "spins": "half opposed", "J_meV": -1.3}, {"pair": "Fe–Fe", "distance_Å": 4.11, "neighbours": 2, "spins": "opposed", "J_meV": -28.3}, {"pair": "Fe–Fe", "distance_Å": 4.11, "neighbours": 2, "spins": "parallel", "J_meV": 12.0}, {"pair": "Fe–Fe", "distance_Å": 5.81, "neighbours": 4, "spins": "opposed", "J_meV": 0.9}]}, "ground_state": {"method": "r²SCAN", "program": "dft", "energy_above_hull_meV_per_atom": 39, "magnetic_order": "antiferromagnetic"}, "notes_on_the_results": {"notes": ["They are fitted to E = −Σ J e·e over pairs of unit vectors, so a positive J favours parallel spins. There are 5 couplings, out to 9.6 Å, which take in those of longer bonds. Of the couplings, 1 is too small to tell from none, and taken as none. The fit has no separate term for one bond within that reach. The fit misses the energies by 0.01 meV per spin, where those energies span 67 meV per spin.", "All of one atom's couplings add up to: Fe +77.0 meV. In such a sum each counts as positive where it favours this order. In the model, parallel spins lie 56 meV per spin above this order, with the structure held.", "In the model this order is stable against every small turn, so no spiral, canting or other order lies lower.", "In one direction its order has next to no stiffness, since its layers or chains are hardly coupled or since couplings cancel, and a lone layer or chain of such spins never quite orders. So the Monte Carlo's figure is only an estimate: the temperature at which the order spreads across the finite sample that was simulated, or across one of its layers. Whether and where the real crystal orders would depend on its anisotropy and on quantum fluctuations, which are left out.", "The magnons are from linear spin-wave theory without anisotropy. The lowest branch's long waves travel at up to 10 km/s. Another branch, with little or no gap, reaches 16 km/s, by the same theory in our own scripts. The second is taken as the magnons' speed.", "The remaining notes are on the crystal's structure and ground state.", "Without a U, the gap in r²SCAN of a compound with moments on an open d shell can be several times too narrow."]}, "run_times": {"this_property": ["r²SCAN single point, 5 runs (spin-polarised): from 11 s (18 atoms, 60 k-points) to 20 s (36 atoms, 32 k-points) on 16 vCPUs, summing to 74 s.", "r²SCAN single point, 8 runs (spin-polarised): from 11 s (9 atoms, 100 k-points) to 23 s (18 atoms, 75 k-points) on 4 vCPUs (AMD EPYC), summing to 2.4 min.", "UppASD, classical Heisenberg Monte Carlo temperature scan with the model's ground state and spin waves (8 spins and 48 couplings per cell, supercells of some thousands of spins): 88 s on 16 vCPUs (Intel Xeon).", "Together these used 53 vCPU-minutes."]}}